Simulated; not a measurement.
{"formula": "C2H6Te2", "space_group": "C2/c", "property": "Bader charges", "method": {"name": "r²SCAN+rVV10, with Bader's analysis of the density", "program": "our DFT code", "known_error": "In our tests on over 100 crystals, our DFT code's and VASP's mean charges of an element differed by 0.01 e in the median, and by about 0.3 e at most, in perchlorates, where our DFT code's match a calculation with all the electrons."}, "notes": ["A Bader charge is not an oxidation state: in a salt it's usually smaller, and in an alloy it also counts how the atoms share the space.", "Our own script averages the atoms' charges, and gives any maximum of the density on a bond between two like atoms of a non-metal or metalloid to those atoms.", "The values leave out spin–orbit coupling."], "caution": "The crystal's structure or ground state is in some doubt; see the notes after the results.", "structure": {"cell": {"a": 12.349, "b": 8.473, "c": 5.535, "beta": 107.04}, "sites": [["C", "8f", 0.1326, 0.1471, 0.049], ["H", "8f", 0.0994, 0.1921, 0.8574], ["H", "8f", 0.089, 0.0404, 0.0776], ["H", "8f", 0.223, 0.123, 0.0915], ["Te", "8f", 0.116, 0.3262, 0.3136]], "relaxed_in": "r²SCAN+rVV10", "starting_structure": "a calculated one from the Open Quantum Materials Database"}, "values": {"mean_charges_e": {"C": -0.36, "H": 0.05, "Te": 0.21}, "mean_basin_volumes_Å3": {"C": 12.3, "H": 6.3, "Te": 38.1}}, "ground_state": {"method": "r²SCAN+rVV10", "program": "our DFT code", "energy_above_hull_meV_per_atom": 137, "magnetic_order": "none"}, "notes_on_the_results": {"notes": ["The remaining notes are on the crystal's structure and ground state.", "In our tests on crystals of molecules, so narrow a gap in r²SCAN+rVV10 was typically 25 to 40% narrower than HSE06's, which may itself be too narrow."]}, "run_times": {"this_property": ["Our DFT code, r²SCAN+rVV10 single point with Bader charges (20 atoms, 147 k-points): 14 s on 16 vCPUs (Intel Xeon)."]}}